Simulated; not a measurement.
{"formula": "V6O11", "space_group": "P-1", "property": "refractive index and optical absorption", "method": {"name": "r²SCAN+U by independent particles, moved to HSE06's gap, without excitons, local fields, phonons or spin–orbit coupling", "program": "dft", "known_error": "We have no test on magnets, and in our tests on 54 other crystals with direct gaps over 1.2 eV, it missed the refractive index measured below the gap by 3% on average."}, "notes": ["HSE06 can hold up moments and open a false gap in a compound that is really a metal, as many with one d electron or a mixed valence are.", "The onsets share the error of HSE06's gap. In our tests on seven magnetic oxides of Ti or V, HSE06's gap was 0.9 to 2.2 eV wider than the measured one.", "Coordinates of k are in the reciprocal axes of the conventional cell.", "The remaining notes are on the crystal's structure and ground state.", "In our tests on oxides, the gap in r²SCAN with a U missed measured ones by 0.5 eV on average, and was about as often too wide as too narrow.", "r²SCAN+U can choose the wrong magnetic order, or give one to a crystal that really has none."], "caution": "Some of these results are doubtful; see the notes after them.", "values": {"refractive_index_at_long_wavelengths": 2.88, "electronic_permittivity": 8.3, "refractive_index_at_589_nm": 3.36, "refractive_index_at_589_nm_by_polarisation": {"at 20° from b": 3.19, "at 4° from a": 3.34, "at 19° from c": 3.54}, "birefringence_at_long_wavelengths": 0.388, "birefringence_at_589_nm": 0.351, "abbe_number": null, "onset_of_direct_absorption_at_1_per_μm_eV": 1.56, "onset_above_band_gap_eV": 0.07, "onset_of_direct_absorption_at_10_per_μm_eV": 1.7, "direct_absorption_at_589_nm_per_μm": 27, "efficiency_of_an_ideal_solar_cell_0.5_μm_thick_by_direct_absorption_percent": 29.5}, "structure": {"cell": {"a": 5.477, "b": 6.959, "c": 9.631, "alpha": 89.2, "beta": 80.3, "gamma": 72.09}, "sites": [["V", "2i", 0.1773, 0.2991, 0.0697], ["V", "2i", 0.1919, 0.7963, 0.0646], ["V", "2i", 0.241, 0.3537, 0.4125], ["V", "2i", 0.2378, 0.8563, 0.4219], ["V", "2i", 0.2902, 0.9393, 0.7633], ["V", "2i", 0.2996, 0.4245, 0.7482], ["O", "2i", 0.009, 0.5945, 0.1093], ["O", "2i", 0.0617, 0.9167, 0.2453], ["O", "2i", 0.0943, 0.1408, 0.471], ["O", "2i", 0.1247, 0.4819, 0.6095], ["O", "2i", 0.1839, 0.6995, 0.8567], ["O", "2i", 0.2049, 0.0472, 0.9715], ["O", "2i", 0.3369, 0.2385, 0.2101], ["O", "2i", 0.366, 0.5771, 0.3457], ["O", "2i", 0.4053, 0.8041, 0.5721], ["O", "2i", 0.4426, 0.1433, 0.705], ["O", "2i", 0.4812, 0.3209, 0.935]], "relaxed_in": "r²SCAN+U (U = 1 eV on V)", "starting_structure": "a calculated one from the Materials Project"}, "ground_state": {"method": "r²SCAN+U", "program": "dft", "energy_above_hull_meV_per_atom": 0, "magnetic_order": "ferromagnetic"}, "notes_on_the_results": {"notes": ["Every transition is moved up by 1.08 eV, which makes the least direct gap 1.55 eV, as in HSE06. The band gap in HSE06 is 1.49 eV, and without phonons nothing is absorbed between the two.", "The transition across r²SCAN+U's least direct gap, at a point near k = (0.39, 0.52, −0.09), is weak: its Kane energy 2|p|²/m is 0.01 eV, as a mean over polarisations. No transition at that point up to 3.0 eV higher has a mean Kane energy of 1 eV.", "The polarisations' onsets lie close together: their spread, from where one reaches 1 per μm to where all do, is 0.06 eV.", "Up to 9 eV, the mean ε₂, smoothed, has peaks of 8.4 at 2.2 eV and 6.4 at 5.7 eV.", "Light of 589 nm lies above the direct gap, so the index there is the real part of a complex one, which we haven't tested and which can change fast with the wavelength. The mean index doesn't rise from 656 nm to 486, where it is 3.46 and 2.61, so it has no Abbe number.", "Sunlight (AM1.5G) offers 29.2 mA/cm² above the band gap of 1.49 eV, of which a film 500 nm thick on a mirror, with no reflection at its front, absorbs 26.9. With only the radiative loss of a perfect absorber with that gap, a film's efficiency would be 29.5%. That is as uncertain as the absorption near the edge.", "The shift exceeds the gap that it corrects, so the strength of the absorption near the edge is uncertain. Where that absorption is strong, the index is uncertain too, even at long wavelengths. In a magnet one shift for all transitions is crude, and those within an ion's own shell, which colour many such crystals, are missing.", "The remaining notes are on the crystal's structure and ground state.", "Learned potentials relaxed some other structures of this formula and put them higher, and DFT didn't calculate them, so one may still be lower."]}, "run_times": {"this_property": ["HSE06 single point with band energies (34 atoms, 24 k-points, bands at 7 k-points, spin-polarised): 28 min on 16 vCPUs (AMD EPYC).", "r²SCAN+U single point with independent-particle optics, 2 runs (34 atoms, 144 k-points, spin-polarised): 4.8 min (1 k-point for the optics, 98 empty bands) and 43 min (144 empty bands) on 16 vCPUs (Intel Xeon).", "Together these used 20 vCPU-hours."]}}